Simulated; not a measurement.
{"formula": "Ag7AsS6", "space_group": "P2_13", "property": "relaxed structure and ground state", "method": {"name": "r²SCAN+rVV10", "program": "dft", "in_general": "The crystal is relaxed with density functional theory in a plane-wave PAW code, using r²SCAN+rVV10, with spin. That is r²SCAN, a meta-GGA functional, with the nonlocal rVV10 term for dispersion forces. DFT starts from a learned potential's guess (PET-MAD or PET-OMat) where that lies near the starting structure, and from the starting structure too where the guess goes far. A few collinear magnetic orders are tried wherever a moment survives, and the relaxation keeps the starting symmetry unless such an order lowers it. All this is at 0 K, for perfectly ordered crystals, without zero-point energy, spin–orbit coupling or a Hubbard U."}, "values": {"volume_Å3_per_atom": 20.2, "density_g_per_cm3": 6.0, "formation_energy_eV_per_atom": -0.14, "cohesive_energy_eV_per_atom": 3.26, "band_gap_eV": 0.79, "least_direct_gap_eV": 0.79, "magnetic_order": "none"}, "structure": {"cell": {"a": 10.419}, "sites": [["Ag", "4a", 0.3464, 0.3464, 0.3464], ["Ag", "12b", 0.0085, 0.2796, 0.0115], ["Ag", "12b", 0.0753, 0.9006, 0.7343], ["As", "4a", 0.7504, 0.7504, 0.7504], ["S", "4a", 0.2131, 0.2131, 0.2131], ["S", "4a", 0.48, 0.48, 0.48], ["S", "4a", 0.872, 0.872, 0.872], ["S", "12b", 0.1261, 0.1227, 0.8611]], "relaxed_in": "r²SCAN+rVV10", "starting_structure": "a measured one from the Crystallography Open Database", "before_relaxation": {"space_group": "P2_13", "cell": {"a": 10.475}, "sites": [["Ag", "4a", 0.354, 0.354, 0.354], ["Ag", "12b", 0.009, 0.2733, 0.0185], ["Ag", "12b", 0.0746, 0.9034, 0.7349], ["As", "4a", 0.7527, 0.7527, 0.7527], ["S", "4a", 0.2202, 0.2202, 0.2202], ["S", "4a", 0.4868, 0.4868, 0.4868], ["S", "4a", 0.8736, 0.8736, 0.8736], ["S", "12b", 0.1234, 0.1279, 0.8575]]}}, "measured": ["Measured at an unlisted temperature: a = 10.475 Å (Pertlik, Journal of Solid State Chemistry, 1994; COD 9012202). The relaxed volume is 1.6% smaller. In the measured cell, the relaxed fractional coordinates put every atom within 0.14 Å of its measured place."], "notes_on_the_results": {"notes": ["Relaxed Ag₇AsS₆: space group P2_13, 56 atoms in the primitive cell, 20.20 Å³ per atom, 6.00 g/cm³", "Neighbours: Ag1 has 2 S at 2.41 Å (180° apart) and 3 Ag at 2.94 Å. Ag2 has 4 S (3 at 2.50 to 2.57 and 1 at 3.07 Å) and 4 Ag (1 at 2.94, 1 at 2.98 and 2 at 3.24 Å). Ag3 has 4 S at 2.51 to 2.74 Å and 3 Ag (2 at 2.94 and 1 at 2.98 Å) [AgS₄, with angles of 89 to 136°]. As has 4 S (3 at 2.19 and 1 at 2.20 Å) [AsS₄ tetrahedron]. S1 has 7 Ag (1 at 2.41, 3 at 2.51 and 3 at 3.07 Å). S2 has 7 Ag (1 at 2.41, 3 at 2.53 and 3 at 2.74 Å). S3 and S4 have 1 As at 2.19 to 2.20 Å and 3 Ag at 2.50 to 2.72 Å.", "Formation energy: −0.140 eV per atom, from fcc Ag (space group Fm-3m), grey As (space group R-3m) and orthorhombic S₈ (space group Fddd).", "Magnetism: no moments survive from a start with parallel spins.", "Band gap (r²SCAN+rVV10): 0.79 eV, direct, at Γ."]}, "run_times": {"this_calculation": ["The learned potential PET-MAD, first guess at the structure, which DFT may not use (56 atoms): 13 s on 4 vCPUs (AMD EPYC).", "r²SCAN+rVV10 single point, 2 runs (56 atoms): 22 s (32 k-points) and 35 s (3×3×3 k-mesh, spin-polarised) on 16 vCPUs (AMD EPYC).", "r²SCAN+rVV10 relaxation (56 atoms, 3×3×3 k-mesh, 6 steps): 47 s on 16 vCPUs (AMD EPYC).", "r²SCAN+rVV10 single point with band energies, 2 runs (56 atoms, 3×3×3 k-mesh): 47 s (bands at 14 k-points) and 69 s (bands at 31 k-points) on 16 vCPUs (AMD EPYC).", "Together these used 60 vCPU-minutes."]}}